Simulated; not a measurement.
{"formula": "Sc5Mg3", "space_group": "Cmmm", "property": "magnetic ground state among collinear orders", "method": {"name": "r²SCAN", "program": "dft", "known_error": "On metals with no moment on V to Ni or in an f shell in our tests, it told rightly whether a magnet has a net moment or is an antiferromagnet in 4 of 7, gave moments to 7 of 18 that have no magnetic order, and made weak magnets' moments several times too large. Its competing phases and elements may have used any of our builds. Put on one zero, their energies agreed within 0.13 meV per atom in nine of ten, but about one magnetic run in fifty ended in another state."}, "notes": ["The moments are spins alone, and a site's is that within a sphere whose radius is about 0.4 of its atom's shortest bond.", "A label such as Sc2 counts that element's sites, in the structure's order."], "caution": "Some of these results are doubtful; see the notes after them.", "structure": {"cell": {"a": 7.628, "b": 10.026, "c": 4.997}, "sites": [["Sc", "2a", 0, 0, 0], ["Sc", "4e", 0.25, 0.25, 0], ["Sc", "4h", 0.2553, 0, 0.5], ["Mg", "2b", 0.5, 0, 0], ["Mg", "4j", 0, 0.2431, 0.5]], "relaxed_in": "r²SCAN", "starting_structure": "a calculated one from the Alexandria database"}, "values": {"magnetic_order": "antiferromagnetic", "kind_of_order_is_decided_in_this_method": true, "net_moment_μB_per_formula_unit": 0.0, "site_moments_μB": {"Sc2": [0.33, -0.33], "Sc3": [0.3, -0.3]}, "list_of_orders": [{"order": "the ground state's order (spins opposed in all of the Sc3–Sc3 pairs at 3.73 Å and none at 5.01 Å)", "energy_meV_per_magnetic_atom": -8.3}, {"order": "parallel spins", "energy_meV_per_magnetic_atom": 0}, {"order": "spins opposed in all of the Sc1–Sc1 pairs at 5.00 Å (0.3 μB on only 3/5 of the Sc)", "energy_meV_per_magnetic_atom": 4.2}]}, "ground_state": {"method": "r²SCAN", "program": "dft", "energy_above_hull_meV_per_atom": 51}, "notes_on_the_results": {"notes": ["By their coarse meshes of k-points, the list's energies can be several meV off.", "Another structure of this formula, one from Alexandria in space group P4/mmm, lies 45 meV per atom below the crystal.", "Spins are parallel out to 3.54 Å, and opposed in all of the Sc3–Sc3 pairs at 3.73 Å and in all of the Sc2–Sc2 pairs at 3.81 Å. The spins form alternating (100) layers, 3.8 Å apart. DFT often gives a metal weak moments that the real one lacks, so this one's may not be real.", "This is the lowest state found from 30 collinear starts. The list's distances and energies, per magnetic atom, are from rougher runs with fewer k-points, on one structure close to the final one. With the two compared states relaxed and with the full k-points, this state lies 4.1 meV per magnetic atom below parallel spins. The list leaves out further states, from +7.5 up. The atoms that count as magnetic here are 4/5 of the Sc."]}}